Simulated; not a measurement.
{"formula": "Ba3Al3As5", "space_group": "R-3c", "property": "point defect", "of": {"defect": "Al vacancy", "site": ["Al", "18e", 0.271, 0, 0.25]}, "method": {"name": "r²SCAN+rVV10 supercell at one k-point, searched from several starting structures in PBEsol, corrected for its size, and set against HSE06's band edges", "program": "VASP 6.6.1, with our DFT code for the band edges and the permittivity, and pydefect 0.10.1 for the correction"}, "notes": ["The remaining notes are on the crystal's structure and ground state.", "The gap in r²SCAN+rVV10 is typically 20 to 30% too narrow, by our tests."], "caution": "Some of these results are doubtful; see the notes after them.", "structure": {"cell": {"a": 14.969, "c": 29.713}, "sites": [["Ba", "6a", 0, 0, 0.25], ["Ba", "12c", 0, 0, 0.1017], ["Ba", "36f", 0.0243, 0.472, 0.3272], ["Al", "18e", 0.271, 0, 0.25], ["Al", "36f", 0.0315, 0.4767, 0.0489], ["As", "18e", 0.6306, 0, 0.25], ["As", "36f", 0.0393, 0.2237, 0.9313], ["As", "36f", 0.0633, 0.1988, 0.3117]], "relaxed_in": "r²SCAN+rVV10", "starting_structure": "a measured one from the Crystallography Open Database"}, "values": {"host_band_gap_eV": 1.95, "stable_charges": [2, 1, -1, -3], "further_charges_may_be_stable": true, "transition_levels": [{"charges": "+2/+1", "above_valence_band_eV": 0.06, "below_conduction_band_eV": 1.89}, {"charges": "+1/-1", "above_valence_band_eV": 0.12, "below_conduction_band_eV": 1.83}, {"charges": "-1/-3", "above_valence_band_eV": 1.15, "below_conduction_band_eV": 0.8}], "formation_energy_with_fermi_level_at_valence_band_top_eV": {"+3": 1.41, "+2": 1.36, "+1": 1.41, "-1": 1.65, "-3": 3.95}, "formation_energy_with_fermi_level_in_mid_gap_eV": 0.67, "growth_for_these_energies": {"favours_the_defect": "most", "chemical_potentials_from_elements_at_0_K_eV": {"Al": -1.09}, "in_equilibrium_with": ["solid Ba₃Al₂As₄ from the Materials Project", "solid BaAs₂ from the Materials Project"]}, "opposite_growth": {"chemical_potentials_from_elements_at_0_K_eV": {"Al": 0.0}, "in_equilibrium_with": ["elemental Al"], "adds_to_formation_energy_eV": 1.09}, "unpaired_electrons": {"+2": 1, "+1": 0, "-1": 0, "-3": 0}}, "ground_state": {"method": "r²SCAN+rVV10", "program": "our DFT code", "energy_above_hull_meV_per_atom": 0, "magnetic_order": "none"}, "notes_on_the_results": {"notes": ["Charges from +3 to −3 were calculated, in a supercell of 66 atoms whose images lie 13.1 Å apart. There, at one mean-value k-point, away from Γ, VASP relaxed 32 defect structures with PBEsol, and then, with r²SCAN+rVV10, the best at each charge that the defect held. A relaxation stops, often at its first step in the second functional, once it is predicted to gain under 4 meV more in the first or 8 meV in the second, and that gain is counted. One that runs out of steps may have up to 50 meV left. The size correction (after Kumagai and Oba) uses a static permittivity of 16.1. Of two sites it is on the one that is lowest at a charge of −3, by 0.34 eV in PBEsol. Its other charges were started only there, and on another site its levels may differ.", "Aligned by the mean electrostatic potential, HSE06's valence-band top lies 0.22 eV below r²SCAN+rVV10's, and its conduction-band bottom 0.13 eV above r²SCAN+rVV10's, whose gap is 1.60 eV with the supercell's settings. Unless it is said below, a deep level stays put while those edges move, so its depth changes by that edge's shift.", "The level (+1/−1) is where those two charges cross, but the charge 0 may be stable between them, since its hole might trap itself in so polar a crystal, and no distortion that would trap it was calculated. The charge of +1 may not be stable at all, since the state at a charge of 0 may lie lower. The level (−1/−3) takes more than one electron at once (negative U), and there the charge −2 lies 0.11 eV higher with its hole self-trapped (and its self-interaction taken out).", "At a charge of −3, its 4 nearest As (at first 2.46 to 2.54 Å away) move about 0.2 Å outwards. At a charge of −1, its 4 nearest As (at first 2.46 to 2.54 Å away) move by up to 0.4 Å outwards and 0.6 Å inwards, and two As have formed a bond of 2.56 Å. At a charge of +1, one As atom nearby moves 2.0 Å, into the empty site, and then has 2 As at 2.44 to 2.55 Å and 1 Al at 2.50 Å. At a charge of +2, with one unpaired electron and 59% of the atoms' spin on two As, one As atom nearby moves 2.3 Å, into the empty site, and then has 2 As at 2.44 to 2.57 Å and 1 Al at 2.64 Å.", "The following capture's numbers are only for information, and aren't settled, since one of its two states is never stable. At a charge of −2 the defect can capture an electron from the conduction-band bottom, which frees 0.91 eV. The atoms then move, by 6.1 amu^½ Å in mass-weighted distance, and give 0.42 eV to phonons, so the emission peaks at 0.49 eV. Of that relaxation, 0.10 eV is the correction for the cell's size, mostly for the ions' polarisation beyond it. The motion and its forces are only those within the cell. By the forces that set off that motion, the phonons' mean energy is 17 meV, and so the Huang–Rhys factor is 25. That makes the band 0.20 eV wide at half its height in the cold, and 0.35 eV at 300 K. The two states' parabolas cross 0.14 eV up, which is the classical barrier to capture without light. Any error in HSE06's gap passes into these energies. This capture is at the level (−2/−3), 1.04 eV above the valence-band top and 0.91 eV below the conduction-band bottom. That isn't among the levels above, since the state at a charge of −2 misses being stable by 0.11 eV where it comes nearest. In that state the hole traps itself. It is shared by two As, which close from 4.33 to 3.74 Å and hold 31% of its orbital each.", "At a charge of −1 or above, the vacancy's holes can bond the anions around it in many ways. So further starting structures brought those anions together, or moved one towards the empty site. The most promising new structures, if any, were also relaxed in r²SCAN+rVV10, and count where it finds them clearly lower. A still lower one isn't ruled out. That near the valence-band top, and at so high a charge, (+2/+1) may not lie in the gap at all, given the error of the correction for the cell's size.", "These further numbers aren't settled. With a calculated band mass of 0.91 free-electron masses, a hydrogen-like model would bind the hole at a charge of 0 by roughly 0.048 eV.", "With the Fermi level at the valence-band top, the formation energy is 2.90 eV at a charge of −2. By these runs that charge is never stable.", "With the Fermi level less than 0.63 eV below the conduction-band bottom its energy is below zero, so it would form until it had pushed the Fermi level back.", "At a charge of +3, where it isn't stable, the last carriers may be the band's own, which only so small a cell holds near the defect. The level (+2/+1) lies inside r²SCAN's own valence band, and would leave the gap if it moved with that edge to HSE06's. At a charge of +1 and +2 it has in effect become As on Al's site beside a vacancy of As. No barrier to that change was calculated, so a plain vacancy may persist, with other levels. Only the nearest neighbours are listed, so longer bonds may be left out."], "on_the_method": {"known_error": "This sort of defect wasn't checked systematically, but donors' levels deeper than 0.1 eV were 0.4 eV from measured ones on average, and anion vacancies' 0.6 eV; formation energies were 0.5 eV off for Schottky and Frenkel pairs, nearly all in halides, and a like calculation of neutral oxygen vacancies was 0.8 eV off."}}, "run_times": {"this_property": ["Our DFT code, r²SCAN single point, 2 runs (66 atoms): 17 s (9 k-points) and 25 s (3×3×3 k-mesh) on 16 vCPUs (AMD EPYC).", "Our DFT code, r²SCAN single point with band energies, 3 runs (66 atoms): from 31 s (16 k-points, bands at 4 k-points) to 75 s (9 k-points, bands at 25 k-points) on 16 vCPUs (AMD EPYC), summing to 2.9 min.", "Our DFT code, HSE06 single point (66 atoms, 4 k-points): 9.6 min on 32 vCPUs (AMD EPYC).", "Our DFT code, r²SCAN DFPT Γ-point phonons, permittivity and Born charges with their ground state (66 atoms, 2×2×2 k-mesh, further k-points of its own for the field's response): 7.6 min on 16 vCPUs (AMD EPYC).", "pydefect, finite-size charge corrections, 39 runs: 2 to 5 s each on 4 vCPUs (Intel Xeon), summing to 2.1 min.", "Its runs, timed or not, include those on the perfect crystal, and any on an element, but not those behind its hull of competing phases."]}}